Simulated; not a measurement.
{"formula": "BiGaO3", "space_group": "Pcca", "property": "dielectric response", "method": {"name": "r²SCAN perturbation theory, at 0 K", "program": "dft"}, "notes": ["The indices and the reflectance, at normal incidence, hold well below the gap and above the vibrations, and the polarisability is by Clausius and Mossotti's relation. A single permittivity is a mean over directions, and the single index and the reflectance follow from the mean electronic permittivity. The principal indices are listed lowest first, and the birefringence is their spread.", "Tensors have x along a and y in the plane of a and b, and a Born tensor is that of the atom at its site's listed position, with a row for each direction of the field. An element's sites are numbered in the structure's order.", "The listed frequencies are harmonic, at Γ and transverse, with each degenerate set given once. Stability away from Γ wasn't calculated.", "The remaining notes are on the crystal's structure and ground state.", "The measured crystal that matches it was made under high pressure, and may be only metastable at normal pressure.", "With spin–orbit coupling a gap in r²SCAN is usually too narrow, so it needn't be nearer the real one than the gap without."], "caution": "Some of these results are doubtful; see the notes after them.", "values": {"static_permittivity": null, "electronic_permittivity": 4.77, "ionic_permittivity": null, "refractive_index": 2.19, "principal_refractive_indices": [2.132, 2.166, 2.255], "birefringence": 0.123, "reflectance_below_the_gap": 0.138, "electronic_polarisability_Å3_per_formula_unit": 9.26, "static_permittivity_tensor": null, "electronic_permittivity_tensor": [[5.08, 0, 0], [0, 4.69, 0], [0, 0, 4.55]], "born_charges_e": [{"site": "Bi", "mean": 4.2, "tensor": [[4.95, -0.3, 0], [-0.25, 3.75, 0], [0, 0, 3.91]]}, {"site": "Ga", "mean": 3.17, "tensor": [[3.04, -0.05, 0], [-0.02, 3.6, 0], [0, 0, 2.88]]}, {"site": "O1", "mean": -2.47, "tensor": [[-2.59, 0, -0.25], [0, -2.55, 0], [-0.17, 0, -2.28]]}, {"site": "O2", "mean": -2.45, "tensor": [[-2.7, -0.54, -0.7], [-0.53, -2.4, 0.78], [-0.16, 0.71, -2.26]]}], "infrared_active_frequencies_cm-1": [20, 53, 79, 90, 129, 153, 182, 184, 238, 238, 240, 301, 337, 342, 395, 518, 591, 596, 603, 649, 724], "permittivity_that_each_adds": null, "other_optical_frequencies_cm-1": [38, 69, 74, 87, 108, 112, 123, 124, 128, 166, 178, 201, 220, 223, 227, 239, 255, 272, 289, 291, 358, 366, 388, 393, 416, 421, 435, 450, 542, 640, 644, 646, 651, 675, 686, 738], "highest_polar_longitudinal_frequency_cm-1": 727}, "structure": {"cell": {"a": 5.432, "b": 5.141, "c": 9.967}, "sites": [["Bi", "4d", 0.25, 0, 0.1106], ["Ga", "4e", 0.25, 0.5, 0.3574], ["O", "4c", 0, 0.3625, 0.25], ["O", "8f", 0.0972, 0.2311, 0.9479]], "relaxed_in": "r²SCAN", "starting_structure": "a measured one from the Crystallography Open Database"}, "ground_state": {"method": "r²SCAN", "program": "dft", "energy_above_hull_meV_per_atom": 16, "magnetic_order": "none"}, "notes_on_the_results": {"notes": ["The static permittivity is too unsure to count as a result. It rests on a polar vibration so soft, at 20 cm⁻¹, that a small error in the forces would change it by more than a fifth. As calculated, the static permittivity would be 61.9 along a, 15.0 along b and 13.5 along c, with a mean of 30.1. The polar vibrations' mean frequency, weighted by what each adds and taken over inverse squares, is only roughly 32 cm⁻¹.", "The lowest optical vibration's kinetic energy is 61% Bi, 28% O and 11% Ga, and the highest one's 98% O.", "The structure's symmetry forbids piezoelectricity.", "The remaining notes are on the crystal's structure and ground state.", "Only estimates put some other structures of this formula higher, so one may still be lower. They rest partly on a stored DFT result in the DFT code's r²SCAN+rVV10, shifted by a fit to the scale of the DFT code's r²SCAN, and partly on a structure that a learned potential relaxed, and DFT didn't.", "Without spin–orbit coupling, a wide gap in r²SCAN of an oxide of Bi is typically within about 10% of the measured edge of absorption."], "on_the_method": {"known_error": "In our tests of r²SCAN on salts of Pb or Bi, without spin–orbit coupling, no electronic permittivity under 10 was compared with a measurement."}}, "run_times": {"this_property": ["r²SCAN DFPT Γ-point phonons, permittivity and Born charges with their ground state (20 atoms, 72 k-points, 192-point k-mesh for the field's response in a reduced basis): 9.6 min on 16 vCPUs (AMD EPYC)."]}}